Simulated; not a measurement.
{"formula": "Cu2AgAu", "space_group": "P4/mmm", "property": "relaxed structure and formation energy", "method": {"name": "r²SCAN", "program": "dft", "known_error": "On alloys and other crystals with few anions or none in our tests, it missed measured formation enthalpies by 0.05 eV per atom and volumes by 1.5% on average. Its competing phases and elements may have used any of our builds. Put on one zero, their energies agreed within 0.13 meV per atom in nine of ten, but about one magnetic run in fifty ended in another state."}, "notes": ["A learned potential took the relaxation's first steps, and DFT finished it. No distortion of lower symmetry was looked for, except any that an order of spins or orbitals brings, so the crystal may be unstable against one.", "The values with spin–orbit coupling rest on a further run, with no atom moved. All the others leave it out.", "The hull is built from a list of measured and predicted phases of these elements, in the same method. Most of those were relaxed by a learned potential and then loosely by DFT, which in a few left the potential's cell as it was.", "In our tests the cohesive energies of 22 transition metals missed by 0.4 eV per atom on average, and a compound carries its elements' errors in proportion.", "The states at the Fermi level are averaged over about 0.1 eV.", "The formation energy is relative to fcc Cu, fcc Ag and fcc Au.", "Our list of phases has no other structure of this formula, so none was compared."], "structure": {"cell": {"a": 4.018, "c": 3.58}, "sites": [["Cu", "2e", 0, 0.5, 0.5], ["Ag", "1a", 0, 0, 0], ["Au", "1c", 0.5, 0.5, 0]], "relaxed_in": "r²SCAN", "before_relaxation": {"source": "a calculated one from the Alexandria database", "space_group": "P4/mmm", "cell": {"a": 4.082, "c": 3.609}, "sites": [["Cu", "2e", 0, 0.5, 0.5], ["Ag", "1a", 0, 0, 0], ["Au", "1c", 0.5, 0.5, 0]]}}, "values": {"formation_energy_eV_per_atom": 0.011, "energy_above_hull_meV_per_atom": 59, "cohesive_energy_eV_per_atom": 3.51, "band_gap_eV": 0.0, "states_at_fermi_level_per_eV_per_atom": 0.27, "unenhanced_sommerfeld_coefficient_mJ_per_K2_per_mol_of_atoms": 0.64, "density_g_per_cm3": 12.41, "volume_Å3_per_atom": 14.44, "magnetic_order": "none", "formation_energy_with_spin_orbit_eV_per_atom": 0.003, "band_gap_with_spin_orbit_eV": 0.0, "states_at_fermi_level_with_spin_orbit_per_eV_per_atom": 0.28, "dimensions_of_bonding": 3, "is_polar": false, "nearest_neighbours_Å": {"Cu–Ag": 2.69, "Cu–Au": 2.69}, "neighbours": {"Cu": "4 Ag at 2.69 Å, 4 Au at 2.69 Å and 4 Cu at 2.84 Å [cuboctahedron]", "Ag": "8 Cu at 2.69 Å and 4 Au at 2.84 Å [cuboctahedron]", "Au": "8 Cu at 2.69 Å and 4 Ag at 2.84 Å [cuboctahedron]"}, "shortest_distances_of_other_pairs_Å": {"Ag–Ag": 3.58, "Au–Au": 3.58}, "lowest_mixture_of_other_formulas": [{"formula": "Cu3Au", "space_group": "Pm-3m", "share_of_atoms": 0.667, "formation_energy_eV_per_atom": -0.041, "structure_is_from": "the Materials Project"}, {"formula": "Ag3Au", "space_group": "Pm-3m", "share_of_atoms": 0.333, "formation_energy_eV_per_atom": -0.059, "structure_is_from": "the Materials Project"}], "energy_above_that_mixture_meV_per_atom": 59}, "notes_on_the_results": {"notes": ["No lower state came from starting with parallel spins."]}, "run_times": {"relaxation_and_ground_state": ["The learned potential PET-MAD, first guess at the structure, which DFT may not use (4 atoms): 16 s on 4 vCPUs (AMD EPYC).", "r²SCAN single point, 4 runs (4 atoms): from 5 s (504 k-points, light settings) to 8 s (504 k-points, spin-polarised, light settings) on 4 vCPUs (AMD EPYC), summing to 28 s.", "r²SCAN relaxation (4 atoms, 640 k-points, 6 steps): 10 s on 4 vCPUs (AMD EPYC).", "r²SCAN relaxation (4 atoms, 3,718 k-points, 7 steps): 14 s on 16 vCPUs (AMD EPYC).", "r²SCAN single point with band energies (4 atoms, 768 k-points, bands at 328 k-points): 10 s on 4 vCPUs (AMD EPYC).", "r²SCAN single point with density of states (4 atoms, 2,304 k-points): 17 s on 4 vCPUs (AMD EPYC).", "r²SCAN+SOC single point with density of states (4 atoms, 2,304 k-points): 16 s on 16 vCPUs (AMD EPYC).", "Together these used 13 vCPU-minutes."]}}